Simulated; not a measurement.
{"formula": "TaPd4Au4", "space_group": "I4/mmm", "property": "orbital make-up of the electronic states", "method": {"name": "r²SCAN, with Löwdin's projections of the states", "program": "our DFT code", "known_error": "In our tests on 61 crystals, our DFT code and VASP agreed within 0.05 eV on a centre and 1 point on a share nine times in ten, but another choice of orbitals often changes a share by 10 to 60% of itself, and typically moves a centre by 0.1 eV, or by 0.3 for an early metal's d and 0.7 for a metal's p."}, "notes": ["Our DFT code projects the states on free atoms' orbitals, made orthogonal by Löwdin's method, and our own script averages over energy, so counts and shares are approximate.", "A shell's centre is the mean energy of the middle 80% of its filled states, over all its element's atoms, and its marks are the means around their 10% and 90% points. Its count includes its share of the bonds, so a formally empty shell has one too.", "Energies are from the Fermi level, and states are counted down to −12 eV, or −17 for Ta 5d. A shell may have gaps between its marks, so its centre is a mean and needn't be a level. Weight in a distant band can pull a mark far out, and the centre too.", "Densities of states are of both spins, and are converged to about 5%, except beside narrow peaks and in dips. Those at the Fermi level are averaged over about 0.1 eV, so beside a steep edge they take in its tail.", "The rest of the states lies in shells that aren't named, such as most elements' outer s, or in no orbital, as between the atoms. Most metals' empty p shells aren't projected on, so their neighbours' counts and shares take in part of that weight.", "These states are calculated without spin–orbit coupling, which would split Au 5d and Ta 5d."], "values": {"filled_shells": {"Ta 5d": {"electrons_per_atom": 3.7, "centre_eV": -3.94, "lower_mark_eV": -6.3, "upper_mark_eV": -0.8}, "Pd 4d": {"electrons_per_atom": 9.3, "centre_eV": -3.33, "lower_mark_eV": -5.8, "upper_mark_eV": -1.5}, "Au 5d": {"electrons_per_atom": 9.7, "centre_eV": -4.84, "lower_mark_eV": -6.6, "upper_mark_eV": -2.5}}, "states_at_the_fermi_level_per_eV_per_atom": 0.31, "mean_states_per_eV_per_atom_in_ranges_from_the_fermi_level": {"−1.5 to 0 eV": 0.49, "−0.3 to 0 eV": 0.24, "0 to 0.3 eV": 0.52, "0 to 1.5 eV": 0.66}, "shares_at_the_fermi_level_percent": {"Ta 5d": 32, "Pd 4d": 21, "Au 5d": 12, "the rest": 35}, "states_at_the_fermi_level_per_eV_per_atom_of_its_element": {"Ta 5d": 0.89, "Pd 4d": 0.15, "Au 5d": 0.084}}, "structure": {"cell": {"a": 8.685, "c": 3.869}, "sites": [["Ta", "2a", 0, 0, 0], ["Pd", "8h", 0.3423, 0.3423, 0], ["Au", "8i", 0.3276, 0, 0]], "relaxed_in": "r²SCAN", "starting_structure": "a calculated one, made by putting other elements into a structure from the Materials Project or the Crystallography Open Database and relaxing it with the learned potential PET-OMat"}, "ground_state": {"method": "r²SCAN", "program": "our DFT code", "energy_above_hull_meV_per_atom": 4, "magnetic_order": "none"}, "notes_on_the_results": {"notes": ["Within 1.5 eV of the Fermi level the density of states, per eV and atom and averaged over about 0.1 eV, is highest (1.31) at −1.40 eV. Within 1.5 eV of the Fermi level it is lowest (0.23) at −0.40 eV."]}, "run_times": {"this_property": ["Our DFT code, r²SCAN single point with density of states (9 atoms, 10×10×10 k-mesh, 19×19×19 k-mesh for the density of states): 36 s on 16 vCPUs (AMD EPYC)."]}}